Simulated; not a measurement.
{"formula": "Ca8Fe5W3O24", "space_group": "P-1", "property": "orbital make-up of the electronic states", "method": {"name": "r²SCAN+U (U = 2.5 eV on Fe and 3 eV on W), with Löwdin's projections of the states", "program": "our DFT code", "known_error": "In our tests on eleven compounds of Cr to Ni, VASP's U, which acts on other orbitals than our DFT code's, gave the d states 1 to 9 points more of the valence edge, in one made the lowest empty state another band's, and moved the d states' centre up by up to 0.4 eV and the anion's p down by up to 0.6 in the five where those were compared, while another choice of orbitals often changes a share by 10 to 60% of itself."}, "notes": ["Our DFT code projects the states on free atoms' orbitals, made orthogonal by Löwdin's method, and our own script averages over energy, so counts and shares are approximate.", "A shell's centre is the mean energy of the middle 80% of its filled states, over all its element's atoms, and its marks are the means around their 10% and 90% points. Its count includes its share of the bonds, so a formally empty shell has one too.", "What a shell has below the lowest energy that is counted, as in the 2s bands of N, O and F, is left out, so its count can be short.", "Energies are from the Fermi level, and states are counted down to −12 eV. A shell may have gaps between its marks, so its centre is a mean and needn't be a level. Weight in a distant band can pull a mark far out, and the centre too.", "The U lowers the filled states of the shell that it acts on and raises the empty ones, so these figures depend on its size.", "Densities of states are of both spins, and are converged to about 5%, except beside narrow peaks and in dips. Those at the Fermi level are averaged over about 0.1 eV, so beside a steep edge they take in its tail.", "The rest of the states lies in shells that aren't named, such as most elements' outer s, or in no orbital, as between the atoms. Most metals' empty p shells aren't projected on, so their neighbours' counts and shares take in part of that weight.", "The empty d shell of Ca is projected on for the shares, and not for the counts.", "The d shell of Ca is wide enough to take in part of the neighbours' states, so its weight at the Fermi level can be too high.", "These states are calculated without spin–orbit coupling, which would split W 5d.", "The remaining notes are on the crystal's structure and ground state.", "r²SCAN+U can choose the wrong magnetic order, or give one to a crystal that really has none."], "caution": "The crystal's structure or ground state is in some doubt; see the notes after the results.", "structure": {"cell": {"a": 7.748, "b": 7.752, "c": 9.385, "alpha": 113.61, "beta": 113.61, "gamma": 91.52}, "sites": [["Ca", "2i", 0.1381, 0.6055, 0.7544], ["Ca", "2i", 0.1474, 0.1016, 0.7617], ["Ca", "2i", 0.3293, 0.378, 0.2418], ["Ca", "2i", 0.3409, 0.9132, 0.2405], ["Fe", "1a", 0, 0, 0], ["Fe", "1c", 0, 0.5, 0], ["Fe", "1d", 0.5, 0, 0], ["Fe", "2i", 0.2485, 0.2514, 0.5019], ["W", "1e", 0.5, 0.5, 0], ["W", "2i", 0.2512, 0.7534, 0.4997], ["O", "2i", 0.0131, 0.2284, 0.5547], ["O", "2i", 0.021, 0.7246, 0.9597], ["O", "2i", 0.0985, 0.0835, 0.2554], ["O", "2i", 0.1823, 0.4922, 0.4605], ["O", "2i", 0.1887, 0.6609, 0.258], ["O", "2i", 0.236, 0.434, 0.9536], ["O", "2i", 0.2779, 0.0639, 0.041], ["O", "2i", 0.3135, 0.841, 0.7417], ["O", "2i", 0.3222, 0.016, 0.5496], ["O", "2i", 0.4133, 0.445, 0.7614], ["O", "2i", 0.4804, 0.7633, 0.0513], ["O", "2i", 0.4905, 0.2749, 0.4556]], "relaxed_in": "r²SCAN+U (U = 2.5 eV on Fe and 3 eV on W)", "starting_structure": "a calculated one from the Materials Project"}, "values": {"filled_shells": {"Fe 3d": {"electrons_per_atom": 5.7, "centre_eV": -6.67, "lower_mark_eV": -8.4, "upper_mark_eV": -2.7}, "W 5d": {"electrons_per_atom": 3.0, "centre_eV": -6.67, "lower_mark_eV": -7.9, "upper_mark_eV": -4.8}, "O 2p": {"electrons_per_atom": 5.1, "centre_eV": -4.47, "lower_mark_eV": -7.2, "upper_mark_eV": -2.7}}, "states_at_the_fermi_level_per_eV_per_atom": 0.11, "mean_states_per_eV_per_atom_in_ranges_from_the_fermi_level": {"−1.5 to 0 eV": 0.017, "−0.3 to 0 eV": 0.06, "0 to 0.3 eV": 0.082, "0 to 1.5 eV": 0.23}, "shares_at_the_fermi_level_percent": {"Fe 3d": 84, "O 2p": 11, "W 5d": 3, "Ca 3d": 1, "the rest": 1}, "states_at_the_fermi_level_per_eV_per_atom_of_its_element": {"Ca 3d": 0.004, "Fe 3d": 0.74, "W 5d": 0.045, "O 2p": 0.02}}, "ground_state": {"method": "r²SCAN+U", "program": "our DFT code", "energy_above_hull_meV_per_atom": 11, "magnetic_order": "ferrimagnetic"}, "notes_on_the_results": {"notes": ["Within 1.5 eV of the Fermi level the density of states, per eV and atom and averaged over about 0.1 eV, is highest (1.06) at the upper end of that range. Unaveraged, it is under 0.002, as in a gap or a very light band, from about −1.53 to −0.58 eV.", "The remaining notes are on the crystal's structure and ground state.", "The electrons with a U may settle in several states, and this is the lowest that a search found in this cell.", "The crystal comes out as a metal with its U, which suits insulators: a U favours moments, and an order of charges or orbitals that would open a gap can be missed."]}, "run_times": {"this_property": ["Our DFT code, r²SCAN+U single point with density of states, 2 runs (40 atoms, 5×5×5 k-mesh, 900-point k-mesh for the density of states, spin-polarised): 15 min each on 16 vCPUs (AMD EPYC).", "Of these, the runs added for the analysis of the shells (methods run: r²SCAN+U) used 4.0 vCPU-hours.", "Of these, the runs added for the analysis of the Fermi level (methods run: r²SCAN+U) used 3.9 vCPU-hours.", "A calculation may also rest on runs that weren't added for it."]}}